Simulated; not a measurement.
{"formula": "Ce2Si2O7", "space_group": "P2_1/c", "property": "band gap", "method": {"name": "HSE06, without phonons or spin–orbit coupling", "program": "dft", "known_error": "We have no test on such magnets, and in our tests on 44 magnetic insulators of 3d metals HSE06 missed the measured gap by 0.7 eV on average."}, "notes": ["The least direct gap is taken within one spin.", "Coordinates of k are in the reciprocal axes of the conventional cell.", "The remaining notes are on the crystal's structure and ground state.", "A real form can lie above another if it is made at high pressure or temperature. DFT can also misrank two forms, as r²SCAN puts rutile above anatase, and hcp Co above bcc.", "r²SCAN+U can choose the wrong magnetic order, or give one to a crystal that really has none."], "caution": "The crystal's structure or ground state is in some doubt; see the notes after the results.", "values": {"band_gap_eV": 4.36, "gap_type": "indirect, but nearly direct", "valence_top_at": "zone-boundary point k = (0.5, 0.5, 0)", "conduction_bottom_at": "Γ", "least_direct_gap_eV": 4.38, "least_direct_gap_at": "Γ", "sizes_of_the_largest_moments_within_atomic_spheres_μB": {"Ce": 0.94}}, "structure": {"cell": {"a": 5.443, "b": 8.719, "c": 14.157, "beta": 112.32}, "sites": [["Ce", "4e", 0.014, 0.1933, 0.2671], ["Ce", "4e", 0.3319, 0.1073, 0.5895], ["Si", "4e", 0.2532, 0.747, 0.0258], ["Si", "4e", 0.4485, 0.5049, 0.6796], ["O", "4e", 0.0847, 0.6451, 0.079], ["O", "4e", 0.0694, 0.7416, 0.9058], ["O", "4e", 0.2665, 0.0861, 0.7591], ["O", "4e", 0.2691, 0.5269, 0.7488], ["O", "4e", 0.2968, 0.5776, 0.5667], ["O", "4e", 0.4667, 0.156, 0.4465], ["O", "4e", 0.4766, 0.6725, 0.327]], "relaxed_in": "r²SCAN+U (U = 1 eV on Ce)", "starting_structure": "a measured one from the Crystallography Open Database"}, "ground_state": {"method": "r²SCAN+U", "program": "dft", "energy_above_hull_meV_per_atom": 6, "band_gap_eV": 1.76, "magnetic_order": "ferromagnetic", "kind_of_order_is_decided_in_this_method": false}, "notes_on_the_results": {"notes": ["Both edges belong to the majority spin.", "The remaining notes are on the crystal's structure and ground state.", "The crystal lies 6 meV per atom above another structure of this formula, in space group P4_1.", "The magnetic order is undecided, since the lowest states are too close to rank with confidence."]}, "run_times": {"this_property": ["HSE06 single point with band energies (44 atoms, 18 k-points, bands at 8 k-points, spin-polarised): 52 min on 32 vCPUs (AMD EPYC)."]}}